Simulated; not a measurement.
{"formula": "SrAu6Sn2", "space_group": "P4/mmm", "property": "relaxed structure and formation energy", "method": {"name": "r²SCAN", "program": "dft", "known_error": "On alloys and other crystals with few anions or none in our tests, it missed measured formation enthalpies by 0.05 eV per atom and volumes by 1.5% on average. Its competing phases and elements may have used any of our builds. Put on one zero, their energies agreed within 0.13 meV per atom in nine of ten, but about one magnetic run in fifty ended in another state."}, "notes": ["A learned potential took the relaxation's first steps, and DFT finished it. No distortion of lower symmetry was looked for, except any that an order of spins or orbitals brings, so the crystal may be unstable against one.", "The values with spin–orbit coupling rest on a further run, with no atom moved. All the others leave it out.", "The hull is built from a list of measured and predicted phases of these elements, in the same method. Most of those were relaxed by a learned potential and then loosely by DFT, which in a few left the potential's cell as it was.", "In our tests the cohesive energies of 22 transition metals missed by 0.4 eV per atom on average, and a compound carries its elements' errors in proportion.", "The states at the Fermi level are averaged over about 0.1 eV.", "A label such as Au1 counts that element's sites, in the structure's order.", "The formation energy is relative to fcc Sr (ferromagnetic in r²SCAN, unlike the real metal; the moments lower that metal by about 8 meV per Sr atom), fcc Au and grey Sn.", "Our list of phases has no other structure of this formula, so none was compared.", "r²SCAN puts grey tin, the reference for Sn, about 0.1 eV per atom too far below white tin, the metal (against the real difference in Mehl et al., arXiv:2010.07168). So a metal's formation energy can be about 0.1 eV too high for each Sn atom, as our fit to measured intermetallics also finds, with a wide scatter. That changes its energy above the hull only where elemental Sn is a competing phase."], "structure": {"cell": {"a": 4.796, "c": 8.635}, "sites": [["Sr", "1a", 0, 0, 0], ["Au", "1b", 0, 0, 0.5], ["Au", "1d", 0.5, 0.5, 0.5], ["Au", "4i", 0, 0.5, 0.3127], ["Sn", "2h", 0.5, 0.5, 0.1639]], "relaxed_in": "r²SCAN", "before_relaxation": {"source": "a guess, made by putting other elements into a known structure and scaling its cell", "space_group": "P4/mmm", "cell": {"a": 4.774, "c": 9.037}, "sites": [["Sr", "1a", 0, 0, 0], ["Au", "1b", 0, 0, 0.5], ["Au", "1d", 0.5, 0.5, 0.5], ["Au", "4i", 0, 0.5, 0.3191], ["Sn", "2h", 0.5, 0.5, 0.158]]}}, "values": {"formation_energy_eV_per_atom": -0.287, "energy_above_hull_meV_per_atom": 83, "cohesive_energy_eV_per_atom": 3.49, "band_gap_eV": 0.0, "states_at_fermi_level_per_eV_per_atom": 0.27, "unenhanced_sommerfeld_coefficient_mJ_per_K2_per_mol_of_atoms": 0.63, "density_g_per_cm3": 12.6, "volume_Å3_per_atom": 22.07, "magnetic_order": "none", "formation_energy_with_spin_orbit_eV_per_atom": -0.28, "band_gap_with_spin_orbit_eV": 0.0, "states_at_fermi_level_with_spin_orbit_per_eV_per_atom": 0.27, "dimensions_of_bonding": 3, "is_polar": false, "nearest_neighbours_Å": {"Au–Sn": 2.72, "Au–Au": 2.89, "Sr–Au": 3.61}, "neighbours": {"Sr": "8 Au at 3.61 Å and 8 Sn at 3.67 Å", "Au1": "12 Au (8 at 2.89 and 4 at 3.39 Å) [distorted cuboctahedron]", "Au2": "12 Au (8 at 2.89 and 4 at 3.39 Å) and 2 Sn at 2.90 Å", "Au3": "2 Sn at 2.72 Å, 9 Au (4 at 2.89, 1 at 3.23 and 4 at 3.39 Å) and 2 Sr at 3.61 Å", "Sn": "5 Au (4 at 2.72 and 1 at 2.90 Å), 1 Sn at 2.83 Å and 4 Sr at 3.67 Å"}, "lowest_mixture_of_other_formulas": [{"formula": "SrAu5", "space_group": "P6/mmm", "share_of_atoms": 0.5, "formation_energy_eV_per_atom": -0.482, "structure_is_from": "the Materials Project"}, {"formula": "AuSn", "space_group": "P6_3/mmc", "share_of_atoms": 0.333, "formation_energy_eV_per_atom": -0.13, "structure_is_from": "the Materials Project"}, {"formula": "SrAu3Sn2", "space_group": "C2/m", "share_of_atoms": 0.167, "formation_energy_eV_per_atom": -0.511, "structure_is_by_analogy": true}], "energy_above_that_mixture_meV_per_atom": 83}, "notes_on_the_results": {"notes": ["No lower state came from starting with parallel spins."]}, "run_times": {"relaxation_and_ground_state": ["The learned potential PET-MAD, first guess at the structure, which DFT may not use (9 atoms): 20 s on 4 vCPUs (AMD EPYC).", "r²SCAN single point, 5 runs (9 atoms): from 10 s (192 k-points, light settings) to 19 s (432 k-points) on 4 vCPUs (AMD EPYC), summing to 68 s.", "r²SCAN relaxation (9 atoms, 192 k-points, 5 steps): 21 s on 4 vCPUs (AMD EPYC).", "r²SCAN single point with band energies (9 atoms, 216 k-points, bands at 121 k-points): 8 s on 16 vCPUs (AMD EPYC).", "r²SCAN single point with density of states (9 atoms, 108 k-points, 864-point k-mesh for the density of states): 26 s on 4 vCPUs (AMD EPYC).", "r²SCAN+SOC single point with density of states (9 atoms, 108 k-points, 864-point k-mesh for the density of states): 24 s on 16 vCPUs (AMD EPYC).", "Together these used 18 vCPU-minutes."]}}